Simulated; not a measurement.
{"formula": "Cu3MoO3F3", "space_group": "R3", "property": "electronic permittivity and Born charges", "method": {"name": "HSE06 perturbation theory, with the ions held, on the structure from r²SCAN", "program": "dft", "known_error": "In our tests of HSE06 on 19 crystals without moments, the electronic permittivity was typically 2% from the measured one, and at worst 35% too low."}, "notes": ["The indices and the reflectance, at normal incidence, hold well below the gap and above the vibrations, and the polarisability is by Clausius and Mossotti's relation. A single permittivity is a mean over directions, and the single index and the reflectance follow from the mean electronic permittivity. The principal indices are listed lowest first, and the birefringence is their spread.", "Tensors have x along a and y in the plane of a and b, and a Born tensor is that of the atom at its site's listed position, with a row for each direction of the field. An element's sites are numbered in the structure's order.", "The structure's stability wasn't tested in HSE06.", "The remaining notes are on the crystal's structure and ground state.", "r²SCAN binds monovalent Cu in oxides too weakly against divalent Cu and the metal, by about 0.1 eV for each Cu atom in our test against measurement. So it makes Cu₂O unstable against CuO and Cu, though the real one is stable.", "r²SCAN puts Cu's and Ag's filled d levels too high, so such a compound's gap is typically 0.8 to 1.5 eV too narrow, and can close."], "caution": "Some of these results are doubtful; see the notes after them.", "structure": {"cell": {"a": 5.451, "c": 13.937}, "sites": [["Cu", "3a", 0, 0, 0], ["Cu", "3a", 0, 0, 0.1985], ["Cu", "3a", 0, 0, 0.5399], ["Mo", "3a", 0, 0, 0.7918], ["O", "9b", 0.0012, 0.2963, 0.8528], ["F", "9b", 0.0564, 0.6672, 0.358]], "relaxed_in": "r²SCAN", "starting_structure": "a calculated one from the Open Quantum Materials Database"}, "values": {"electronic_permittivity": 6.16, "refractive_index": 2.48, "principal_refractive_indices": [2.016, 2.684, 2.684], "birefringence": 0.668, "reflectance_below_the_gap": 0.181, "electronic_polarisability_Å3_per_formula_unit": 18.0, "electronic_permittivity_tensor": [[7.2, 0, 0], [0, 7.2, 0], [0, 0, 4.07]], "born_charges_e": [{"site": "Cu1", "mean": 1.17, "tensor": [[1.4, 0.11, 0], [-0.11, 1.4, 0], [0, 0, 0.71]]}, {"site": "Cu2", "mean": 0.92, "tensor": [[0.93, -0.17, 0], [0.17, 0.93, 0], [0, 0, 0.92]]}, {"site": "Cu3", "mean": 0.88, "tensor": [[0.69, 0.01, 0], [-0.01, 0.69, 0], [0, 0, 1.25]]}, {"site": "Mo", "mean": 6.5, "tensor": [[7.14, -0.2, 0], [0.2, 7.14, 0], [0, 0, 5.21]]}, {"site": "O", "mean": -1.74, "tensor": [[-1.32, 1.19, 0.59], [1.08, -2.83, -1.03], [0.13, -0.08, -1.06]]}, {"site": "F", "mean": -1.42, "tensor": [[-1.79, -0.24, -0.75], [-0.3, -0.83, -0.08], [-0.72, 0.02, -1.64]]}]}, "ground_state": {"method": "r²SCAN", "program": "dft", "energy_above_hull_meV_per_atom": 93, "magnetic_order": "none"}, "notes_on_the_results": {"notes": ["Where the gap without exact exchange is narrow or closed, as it is here, HSE06's electronic permittivity can be far off.", "The remaining notes are on the crystal's structure and ground state.", "In a separate calculation of its elastic constants at 0 K, a strain lowered the structure's energy, so it came out mechanically unstable. These values are for it undistorted.", "The crystal's relaxation moved far from the starting structure."]}, "run_times": {"this_property": ["HSE06 single point (10 atoms, 4×4×4 k-mesh): 39 s on 16 vCPUs (Intel Xeon).", "HSE06 DFPT permittivity and Born charges with their ground state (10 atoms, 4×4×4 k-mesh, further k-points of its own for the field's response): 32 s on 16 vCPUs (AMD EPYC).", "Together these used 19 vCPU-minutes."]}}